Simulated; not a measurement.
{"series": "the passivants of one O vacancy (at O190, a vacancy of O) in a stack of amorphous La₂O₃ on amorphous HfO₂, by the passivant", "what_changes": "the passivant", "about": "These values are gathered from the members' own records, and the series may have further members that aren't given here. A pair of members is compared in the methods that have both. The methods disagree on it if two put it in opposite orders, each by more than any stated margin, and it's otherwise too close to tell if one is within that margin. Signs are counted likewise. A percentage is null where the mean size is within the margin. Agreement between methods doesn't show that they're right.", "quantities": [{"quantity": "the binding energy against the free atoms or radicals, in eV, with the Fermi level at mid-gap in amorphous La₂O₃", "methods_and_checks": ["Plane-wave PAW DFT, with waves that fade out about a cutoff of 510 eV and end at 561, the one k-point (¼, ¼, ¼) and 0.01 eV of Gaussian smearing. The meta-GGA r²SCAN and the screened hybrid HSE06 each relaxed all the atoms, at a fixed lattice. The learned potential PET-MAD proposed the forms. Each defect is in its lowest held charge, and a group such as OH is whole unless a note says otherwise. A layer's band edges are calculated apart, in the same functional on a k-mesh, and lined up by the potential at its inner atoms. They are the bulk material's, and lack a thin layer's confinement, though a monolayer's are those of the lone sheet. A crystal's have r²SCAN's shift from spin–orbit coupling, which nothing else has, and a glass's lie in the tails of its bands. Against 10 measured activation energies of H₂'s reaction with dangling bonds and of the H's loss, with zero-point terms, HSE06 was 0.35 eV off on average (16% of their size). That missed our marks, but beat predicting no change between like cases. The others' mean misses were: HISS 0.36 eV (17%), r²SCAN 0.39 eV (18%). At the Si and Ge of a channel, its barriers counted from H₂ in the gas were on average 0.33 eV too low (21%), and its energies to free an H atom 0.48 eV too high (18%). Some of the measured barriers count from H₂ dissolved in the oxide, which could move that first error by 0.1 eV (6%) either way. Those are all in Si, SiGe, SiC or SiO₂, and no other material's, passivant's or step's energy was checked. r²SCAN's anharmonic X–H stretches were on average 2.6% from 12 measured ones, some of them on free surfaces. That failed our check, as it did no better between like cases than predicting no change. Against 10 measured levels of dangling bonds at Si and SiC under SiO₂, HSE06 was 0.58 eV off on average (28% of the gap). That failed our check, as it did no better between like cases than predicting no change. On Si its +1/0 levels were on average 0.31 eV too low (28%), and its 0/−1 levels 0.13 eV too high (12%). On SiC those of a C adatom over a second-layer C, which may not be the measured centre, were 2.01 eV too high (62%). Against 46 measured levels of main-group defects in bulk crystals, placed in the middle of such stacks' channels, HSE06 gave a value for 43, and was 0.13 eV off on average (7% of the gap). That missed our marks, but beat predicting no change between like cases. Against 24 measured levels of transition metals placed likewise, HSE06 was 0.18 eV off on average (13% of the gap). That passed our check. Against 9 measured levels in insulators, which are less surely assigned, HSE06 gave a value for 7, and was 0.54 eV off on average (8% of the insulator's calculated gap), mostly too low. That missed our marks, but beat predicting no change between like cases. Against 36 measured valence offsets at insulators, HSE06 was 0.73 eV off on average (36% of their size), mostly too low. That missed our marks, but beat predicting no change between like cases. HSE06's isotropic hyperfine couplings were a median of 22% from 9 measured ones. That missed our marks, but beat predicting no change between like cases."], "members": [{"member": "2 F", "note": "At mid-gap HSE06 has the charge +2 when bare, and 0 with the passivant. With the passivant: In HSE06 these atoms have left their sites in the clean stack, by up to 2.4 Å: in charge +4, +3, +2 and +1, O47; in charge 0, O64. The energies and levels of such a charge include that rearrangement. With the passivant: In HSE06's charge +3 and +2 the stack's own anions have bonded to each other (O47–O59), which takes two holes. A level that makes such a bond may be the stack's own, and the search reaches it beside only some defects.", "HSE06": 10.59, "HISS": 10.59, "r²SCAN": 11.69}, {"member": "2 H", "note": "At mid-gap HSE06 has the charge +2 when bare, and +2 with the passivant. In HSE06's charge +4 the passivant has left the vacancy's neighbours, and bonds only to O56 and O166. That charge's energies and levels are those of the open vacancy with the passivant beside it. In HSE06's charge +3 the passivant has left the vacancy's neighbours, and bonds only to O56 and O166. That charge's energies and levels are those of the open vacancy with the passivant beside it. With the passivant: In HSE06 these atoms have left their sites in the clean stack, by up to 1.6 Å: in charge +4, +3 and +2, O51 and O56. The energies and levels of such a charge include that rearrangement. With the passivant: In charge +3 and +1 the atoms ended in different forms in HSE06 and r²SCAN, so part of their difference is one of structure.", "HSE06": 5.54, "HISS": 5.89, "r²SCAN": 5.62}, {"member": "F", "note": "At mid-gap HSE06 has the charge +2 when bare, and +1 with the passivant. ", "HSE06": 5.55, "HISS": 5.6, "r²SCAN": 6.04}, {"member": "H", "note": "At mid-gap HSE06 has the charge +2 when bare, and +3 with the passivant. In HSE06's charge +3 the passivant has left the vacancy's neighbours, and bonds only to O64. The vacancy has itself moved or spread, so that charge's energies and levels include a rearrangement. In HSE06's charge +2 the passivant has left the vacancy's neighbours, and bonds only to O81. The vacancy has itself moved or spread, so that charge's energies and levels include a rearrangement. This site's other passivants may count from the higher form, so their energies needn't compare with these. Bare: In HSE06's charge +2 the form given has rebonded, so that the defect left the site at which it was made, or spread into the glass. A level to a charge that stayed includes that rearrangement, which needn't be undone when the carrier returns. With the passivant: In HSE06 these atoms have left their sites in the clean stack, by up to 2.6 Å: in charge +3, O43, O64, O69 and O81; in charge +2, O43, O64 and O69. The energies and levels of such a charge include that rearrangement. With the passivant: In charge +2 and 0 the atoms ended in different forms in HSE06 and r²SCAN, so part of their difference is one of structure. With the passivant: In HSE06's charge +3 and +2 the stack has rebonded well beyond the defect, and an atom over 5 Å away has moved by over 1 Å. Its energy and levels include that rearrangement.", "HSE06": 2.24, "HISS": 2.41, "r²SCAN": 2.08}, {"member": "N", "note": "At mid-gap HSE06 has the charge +2 when bare, and −1 with the passivant. With the passivant: In HSE06 these atoms have left their sites in the clean stack, by up to 3.0 Å: in charge +5, O69, O81 and O204; in charge +4, O69 and O204; in charge +3, O69; in charge +2 and +1, O81. The energies and levels of such a charge include that rearrangement. With the passivant: In charge +4 the atoms ended in different forms in HSE06 and r²SCAN, so part of their difference is one of structure. With the passivant: In HSE06's charge +5, +4 and +3 the stack has rebonded well beyond the defect, and an atom over 5 Å away has moved by over 1 Å. Its energy and levels include that rearrangement. ", "HSE06": 4.36, "HISS": 3.64, "r²SCAN": 5.14}], "agreement": {"margin": 0.05, "all methods": {"on_each_member's_sign": {"agree": 5, "disagree": 0}, "on_each_pair's_order": {"agree": 9, "disagree": 1}}, "HISS against HSE06": {"on_each_member's_sign": {"agree": 5, "disagree": 0}, "on_each_pair's_order": {"agree": 9, "disagree": 0, "too_close_to_tell": 1}, "mean_difference": -0.03, "mean_absolute_difference_as_percent_of_the_mean_size": 4.6, "mean_absolute_difference_in_changes_between_members_as_percent_of_their_mean_size": 12.9}, "r²SCAN against HSE06": {"on_each_member's_sign": {"agree": 5, "disagree": 0}, "on_each_pair's_order": {"agree": 9, "disagree": 0, "too_close_to_tell": 1}, "mean_difference": 0.458, "mean_absolute_difference_as_percent_of_the_mean_size": 9.2, "mean_absolute_difference_in_changes_between_members_as_percent_of_their_mean_size": 18.0}}}, {"quantity": "the energy that passivation takes up, in eV, with atoms exchanged with their elements and the Fermi level at mid-gap in amorphous La₂O₃"}, {"quantity": "the level +4/+3 with the passivant, in eV over the valence edge of amorphous La₂O₃", "methods_and_checks": ["Plane-wave PAW DFT, with waves that fade out about a cutoff of 510 eV and end at 561, the one k-point (¼, ¼, ¼) and 0.01 eV of Gaussian smearing. The meta-GGA r²SCAN and the screened hybrid HSE06 each relaxed all the atoms, at a fixed lattice. The learned potential PET-MAD proposed the forms. Each defect is in its lowest held charge, and a group such as OH is whole unless a note says otherwise. A layer's band edges are calculated apart, in the same functional on a k-mesh, and lined up by the potential at its inner atoms. They are the bulk material's, and lack a thin layer's confinement, though a monolayer's are those of the lone sheet. A crystal's have r²SCAN's shift from spin–orbit coupling, which nothing else has, and a glass's lie in the tails of its bands. Against 10 measured activation energies of H₂'s reaction with dangling bonds and of the H's loss, with zero-point terms, HSE06 was 0.35 eV off on average (16% of their size). That missed our marks, but beat predicting no change between like cases. The others' mean misses were: HISS 0.36 eV (17%), r²SCAN 0.39 eV (18%). At the Si and Ge of a channel, its barriers counted from H₂ in the gas were on average 0.33 eV too low (21%), and its energies to free an H atom 0.48 eV too high (18%). Some of the measured barriers count from H₂ dissolved in the oxide, which could move that first error by 0.1 eV (6%) either way. Those are all in Si, SiGe, SiC or SiO₂, and no other material's, passivant's or step's energy was checked. r²SCAN's anharmonic X–H stretches were on average 2.6% from 12 measured ones, some of them on free surfaces. That failed our check, as it did no better between like cases than predicting no change. Against 10 measured levels of dangling bonds at Si and SiC under SiO₂, HSE06 was 0.58 eV off on average (28% of the gap). That failed our check, as it did no better between like cases than predicting no change. On Si its +1/0 levels were on average 0.31 eV too low (28%), and its 0/−1 levels 0.13 eV too high (12%). On SiC those of a C adatom over a second-layer C, which may not be the measured centre, were 2.01 eV too high (62%). Against 46 measured levels of main-group defects in bulk crystals, placed in the middle of such stacks' channels, HSE06 gave a value for 43, and was 0.13 eV off on average (7% of the gap). That missed our marks, but beat predicting no change between like cases. Against 24 measured levels of transition metals placed likewise, HSE06 was 0.18 eV off on average (13% of the gap). That passed our check. Against 9 measured levels in insulators, which are less surely assigned, HSE06 gave a value for 7, and was 0.54 eV off on average (8% of the insulator's calculated gap), mostly too low. That missed our marks, but beat predicting no change between like cases. Against 36 measured valence offsets at insulators, HSE06 was 0.73 eV off on average (36% of their size), mostly too low. That missed our marks, but beat predicting no change between like cases. HSE06's isotropic hyperfine couplings were a median of 22% from 9 measured ones. That missed our marks, but beat predicting no change between like cases."], "members": [{"member": "2 F", "note": "With the passivant: In HSE06 these atoms have left their sites in the clean stack, by up to 2.4 Å: in charge +4, +3, +2 and +1, O47; in charge 0, O64. The energies and levels of such a charge include that rearrangement. With the passivant: In HSE06's charge +3 and +2 the stack's own anions have bonded to each other (O47–O59), which takes two holes. A level that makes such a bond may be the stack's own, and the search reaches it beside only some defects.", "HSE06": -0.23, "HISS": 0.09, "TASK": -0.58}, {"member": "2 H", "note": "In HSE06 these two charges are never the lowest together. In HSE06's charge +4 the passivant has left the vacancy's neighbours, and bonds only to O56 and O166. That charge's energies and levels are those of the open vacancy with the passivant beside it. In HSE06's charge +3 the passivant has left the vacancy's neighbours, and bonds only to O56 and O166. That charge's energies and levels are those of the open vacancy with the passivant beside it. With the passivant: In HSE06 these atoms have left their sites in the clean stack, by up to 1.6 Å: in charge +4, +3 and +2, O51 and O56. The energies and levels of such a charge include that rearrangement. With the passivant: In charge +3 and +1 the atoms ended in different forms in HSE06 and r²SCAN, so part of their difference is one of structure.", "HSE06": 3.48, "HISS": 3.98, "TASK": 2.99, "r²SCAN": 2.81}, {"member": "N", "note": "With the passivant: In HSE06 these atoms have left their sites in the clean stack, by up to 3.0 Å: in charge +5, O69, O81 and O204; in charge +4, O69 and O204; in charge +3, O69; in charge +2 and +1, O81. The energies and levels of such a charge include that rearrangement. With the passivant: In charge +4 the atoms ended in different forms in HSE06 and r²SCAN, so part of their difference is one of structure. With the passivant: In HSE06's charge +5, +4 and +3 the stack has rebonded well beyond the defect, and an atom over 5 Å away has moved by over 1 Å. Its energy and levels include that rearrangement. ", "r²SCAN": 1.14}]}, {"quantity": "the level +3/+2 with the passivant, in eV over the valence edge of amorphous La₂O₃", "methods_and_checks": ["Plane-wave PAW DFT, with waves that fade out about a cutoff of 510 eV and end at 561, the one k-point (¼, ¼, ¼) and 0.01 eV of Gaussian smearing. The meta-GGA r²SCAN and the screened hybrid HSE06 each relaxed all the atoms, at a fixed lattice. The learned potential PET-MAD proposed the forms. Each defect is in its lowest held charge, and a group such as OH is whole unless a note says otherwise. A layer's band edges are calculated apart, in the same functional on a k-mesh, and lined up by the potential at its inner atoms. They are the bulk material's, and lack a thin layer's confinement, though a monolayer's are those of the lone sheet. A crystal's have r²SCAN's shift from spin–orbit coupling, which nothing else has, and a glass's lie in the tails of its bands. Against 10 measured activation energies of H₂'s reaction with dangling bonds and of the H's loss, with zero-point terms, HSE06 was 0.35 eV off on average (16% of their size). That missed our marks, but beat predicting no change between like cases. The others' mean misses were: HISS 0.36 eV (17%), r²SCAN 0.39 eV (18%). At the Si and Ge of a channel, its barriers counted from H₂ in the gas were on average 0.33 eV too low (21%), and its energies to free an H atom 0.48 eV too high (18%). Some of the measured barriers count from H₂ dissolved in the oxide, which could move that first error by 0.1 eV (6%) either way. Those are all in Si, SiGe, SiC or SiO₂, and no other material's, passivant's or step's energy was checked. r²SCAN's anharmonic X–H stretches were on average 2.6% from 12 measured ones, some of them on free surfaces. That failed our check, as it did no better between like cases than predicting no change. Against 10 measured levels of dangling bonds at Si and SiC under SiO₂, HSE06 was 0.58 eV off on average (28% of the gap). That failed our check, as it did no better between like cases than predicting no change. On Si its +1/0 levels were on average 0.31 eV too low (28%), and its 0/−1 levels 0.13 eV too high (12%). On SiC those of a C adatom over a second-layer C, which may not be the measured centre, were 2.01 eV too high (62%). Against 46 measured levels of main-group defects in bulk crystals, placed in the middle of such stacks' channels, HSE06 gave a value for 43, and was 0.13 eV off on average (7% of the gap). That missed our marks, but beat predicting no change between like cases. Against 24 measured levels of transition metals placed likewise, HSE06 was 0.18 eV off on average (13% of the gap). That passed our check. Against 9 measured levels in insulators, which are less surely assigned, HSE06 gave a value for 7, and was 0.54 eV off on average (8% of the insulator's calculated gap), mostly too low. That missed our marks, but beat predicting no change between like cases. Against 36 measured valence offsets at insulators, HSE06 was 0.73 eV off on average (36% of their size), mostly too low. That missed our marks, but beat predicting no change between like cases. HSE06's isotropic hyperfine couplings were a median of 22% from 9 measured ones. That missed our marks, but beat predicting no change between like cases."], "members": [{"member": "2 F", "note": "With the passivant: In HSE06 these atoms have left their sites in the clean stack, by up to 2.4 Å: in charge +4, +3, +2 and +1, O47; in charge 0, O64. The energies and levels of such a charge include that rearrangement. With the passivant: In HSE06's charge +3 and +2 the stack's own anions have bonded to each other (O47–O59), which takes two holes. A level that makes such a bond may be the stack's own, and the search reaches it beside only some defects.", "HSE06": 0.98, "HISS": 1.36, "TASK": 0.15, "r²SCAN": 0.19}, {"member": "2 H", "note": "In HSE06 these two charges are never the lowest together. In HSE06's charge +4 the passivant has left the vacancy's neighbours, and bonds only to O56 and O166. That charge's energies and levels are those of the open vacancy with the passivant beside it. In HSE06's charge +3 the passivant has left the vacancy's neighbours, and bonds only to O56 and O166. That charge's energies and levels are those of the open vacancy with the passivant beside it. With the passivant: In HSE06 these atoms have left their sites in the clean stack, by up to 1.6 Å: in charge +4, +3 and +2, O51 and O56. The energies and levels of such a charge include that rearrangement. With the passivant: In charge +3 and +1 the atoms ended in different forms in HSE06 and r²SCAN, so part of their difference is one of structure.", "HSE06": 1.15, "HISS": 1.55, "TASK": 0.45, "r²SCAN": 0.35}, {"member": "H", "note": "In HSE06 these two charges are never the lowest together. In HSE06's charge +3 the passivant has left the vacancy's neighbours, and bonds only to O64. The vacancy has itself moved or spread, so that charge's energies and levels include a rearrangement. In HSE06's charge +2 the passivant has left the vacancy's neighbours, and bonds only to O81. The vacancy has itself moved or spread, so that charge's energies and levels include a rearrangement. This site's other passivants may count from the higher form, so their energies needn't compare with these. Bare: In HSE06's charge +2 the form given has rebonded, so that the defect left the site at which it was made, or spread into the glass. A level to a charge that stayed includes that rearrangement, which needn't be undone when the carrier returns. With the passivant: In HSE06 these atoms have left their sites in the clean stack, by up to 2.6 Å: in charge +3, O43, O64, O69 and O81; in charge +2, O43, O64 and O69. The energies and levels of such a charge include that rearrangement. With the passivant: In charge +2 and 0 the atoms ended in different forms in HSE06 and r²SCAN, so part of their difference is one of structure. With the passivant: In HSE06's charge +3 and +2 the stack has rebonded well beyond the defect, and an atom over 5 Å away has moved by over 1 Å. Its energy and levels include that rearrangement.", "HSE06": 3.96, "HISS": 4.5, "TASK": 3.48, "r²SCAN": 3.48}, {"member": "N", "note": "In HSE06 these two charges are never the lowest together. With the passivant: In HSE06 these atoms have left their sites in the clean stack, by up to 3.0 Å: in charge +5, O69, O81 and O204; in charge +4, O69 and O204; in charge +3, O69; in charge +2 and +1, O81. The energies and levels of such a charge include that rearrangement. With the passivant: In charge +4 the atoms ended in different forms in HSE06 and r²SCAN, so part of their difference is one of structure. With the passivant: In HSE06's charge +5, +4 and +3 the stack has rebonded well beyond the defect, and an atom over 5 Å away has moved by over 1 Å. Its energy and levels include that rearrangement. "}]}, {"quantity": "the level +2/+1 with the passivant, in eV over the valence edge of amorphous La₂O₃", "methods_and_checks": ["Plane-wave PAW DFT, with waves that fade out about a cutoff of 510 eV and end at 561, the one k-point (¼, ¼, ¼) and 0.01 eV of Gaussian smearing. The meta-GGA r²SCAN and the screened hybrid HSE06 each relaxed all the atoms, at a fixed lattice. The learned potential PET-MAD proposed the forms. Each defect is in its lowest held charge, and a group such as OH is whole unless a note says otherwise. A layer's band edges are calculated apart, in the same functional on a k-mesh, and lined up by the potential at its inner atoms. They are the bulk material's, and lack a thin layer's confinement, though a monolayer's are those of the lone sheet. A crystal's have r²SCAN's shift from spin–orbit coupling, which nothing else has, and a glass's lie in the tails of its bands. Against 10 measured activation energies of H₂'s reaction with dangling bonds and of the H's loss, with zero-point terms, HSE06 was 0.35 eV off on average (16% of their size). That missed our marks, but beat predicting no change between like cases. The others' mean misses were: HISS 0.36 eV (17%), r²SCAN 0.39 eV (18%). At the Si and Ge of a channel, its barriers counted from H₂ in the gas were on average 0.33 eV too low (21%), and its energies to free an H atom 0.48 eV too high (18%). Some of the measured barriers count from H₂ dissolved in the oxide, which could move that first error by 0.1 eV (6%) either way. Those are all in Si, SiGe, SiC or SiO₂, and no other material's, passivant's or step's energy was checked. r²SCAN's anharmonic X–H stretches were on average 2.6% from 12 measured ones, some of them on free surfaces. That failed our check, as it did no better between like cases than predicting no change. Against 10 measured levels of dangling bonds at Si and SiC under SiO₂, HSE06 was 0.58 eV off on average (28% of the gap). That failed our check, as it did no better between like cases than predicting no change. On Si its +1/0 levels were on average 0.31 eV too low (28%), and its 0/−1 levels 0.13 eV too high (12%). On SiC those of a C adatom over a second-layer C, which may not be the measured centre, were 2.01 eV too high (62%). Against 46 measured levels of main-group defects in bulk crystals, placed in the middle of such stacks' channels, HSE06 gave a value for 43, and was 0.13 eV off on average (7% of the gap). That missed our marks, but beat predicting no change between like cases. Against 24 measured levels of transition metals placed likewise, HSE06 was 0.18 eV off on average (13% of the gap). That passed our check. Against 9 measured levels in insulators, which are less surely assigned, HSE06 gave a value for 7, and was 0.54 eV off on average (8% of the insulator's calculated gap), mostly too low. That missed our marks, but beat predicting no change between like cases. Against 36 measured valence offsets at insulators, HSE06 was 0.73 eV off on average (36% of their size), mostly too low. That missed our marks, but beat predicting no change between like cases. HSE06's isotropic hyperfine couplings were a median of 22% from 9 measured ones. That missed our marks, but beat predicting no change between like cases."], "members": [{"member": "2 F", "note": "In HSE06 these two charges are never the lowest together. With the passivant: In HSE06 these atoms have left their sites in the clean stack, by up to 2.4 Å: in charge +4, +3, +2 and +1, O47; in charge 0, O64. The energies and levels of such a charge include that rearrangement. With the passivant: In HSE06's charge +3 and +2 the stack's own anions have bonded to each other (O47–O59), which takes two holes. A level that makes such a bond may be the stack's own, and the search reaches it beside only some defects.", "HSE06": 2.19, "HISS": 2.66, "TASK": 1.08, "r²SCAN": 1.2}, {"member": "2 H", "note": "In HSE06 these two charges are never the lowest together. In HSE06's charge +4 the passivant has left the vacancy's neighbours, and bonds only to O56 and O166. That charge's energies and levels are those of the open vacancy with the passivant beside it. In HSE06's charge +3 the passivant has left the vacancy's neighbours, and bonds only to O56 and O166. That charge's energies and levels are those of the open vacancy with the passivant beside it. With the passivant: In HSE06 these atoms have left their sites in the clean stack, by up to 1.6 Å: in charge +4, +3 and +2, O51 and O56. The energies and levels of such a charge include that rearrangement. With the passivant: In charge +3 and +1 the atoms ended in different forms in HSE06 and r²SCAN, so part of their difference is one of structure.", "HSE06": 4.19, "HISS": 4.72, "TASK": 4.13, "r²SCAN": 3.65}, {"member": "H", "note": "In HSE06 these two charges are never the lowest together. In HSE06's charge +3 the passivant has left the vacancy's neighbours, and bonds only to O64. The vacancy has itself moved or spread, so that charge's energies and levels include a rearrangement. In HSE06's charge +2 the passivant has left the vacancy's neighbours, and bonds only to O81. The vacancy has itself moved or spread, so that charge's energies and levels include a rearrangement. This site's other passivants may count from the higher form, so their energies needn't compare with these. Bare: In HSE06's charge +2 the form given has rebonded, so that the defect left the site at which it was made, or spread into the glass. A level to a charge that stayed includes that rearrangement, which needn't be undone when the carrier returns. With the passivant: In HSE06 these atoms have left their sites in the clean stack, by up to 2.6 Å: in charge +3, O43, O64, O69 and O81; in charge +2, O43, O64 and O69. The energies and levels of such a charge include that rearrangement. With the passivant: In charge +2 and 0 the atoms ended in different forms in HSE06 and r²SCAN, so part of their difference is one of structure. With the passivant: In HSE06's charge +3 and +2 the stack has rebonded well beyond the defect, and an atom over 5 Å away has moved by over 1 Å. Its energy and levels include that rearrangement.", "HSE06": 1.52, "HISS": 2.0, "TASK": -0.12, "r²SCAN": 0.48}, {"member": "N", "note": "In HSE06 these two charges are never the lowest together. With the passivant: In HSE06 these atoms have left their sites in the clean stack, by up to 3.0 Å: in charge +5, O69, O81 and O204; in charge +4, O69 and O204; in charge +3, O69; in charge +2 and +1, O81. The energies and levels of such a charge include that rearrangement. With the passivant: In charge +4 the atoms ended in different forms in HSE06 and r²SCAN, so part of their difference is one of structure. With the passivant: In HSE06's charge +5, +4 and +3 the stack has rebonded well beyond the defect, and an atom over 5 Å away has moved by over 1 Å. Its energy and levels include that rearrangement. ", "HSE06": 1.19, "HISS": 1.65, "TASK": 0.56, "r²SCAN": 0.55}], "agreement": {"margin": 0.05, "HISS against HSE06": {"on_each_member's_sign": {"agree": 4, "disagree": 0}, "on_each_pair's_order": {"agree": 6, "disagree": 0}, "mean_difference": 0.485, "mean_absolute_difference_as_percent_of_the_mean_size": 21.3, "mean_absolute_difference_in_changes_between_members_as_percent_of_their_mean_size": 2.3}, "TASK against HSE06": {"on_each_member's_sign": {"agree": 3, "disagree": 1}, "on_each_pair's_order": {"agree": 5, "disagree": 1}, "mean_difference": -0.86, "mean_absolute_difference_as_percent_of_the_mean_size": 37.8, "mean_absolute_difference_in_changes_between_members_as_percent_of_their_mean_size": 54.0}, "r²SCAN against HSE06": {"on_each_member's_sign": {"agree": 4, "disagree": 0}, "on_each_pair's_order": {"agree": 5, "disagree": 1}, "mean_difference": -0.803, "mean_absolute_difference_as_percent_of_the_mean_size": 35.3, "mean_absolute_difference_in_changes_between_members_as_percent_of_their_mean_size": 19.1}}}, {"quantity": "the level +2/0 with the passivant, in eV over the valence edge of amorphous La₂O₃", "methods_and_checks": ["Plane-wave PAW DFT, with waves that fade out about a cutoff of 510 eV and end at 561, the one k-point (¼, ¼, ¼) and 0.01 eV of Gaussian smearing. The meta-GGA r²SCAN and the screened hybrid HSE06 each relaxed all the atoms, at a fixed lattice. The learned potential PET-MAD proposed the forms. Each defect is in its lowest held charge, and a group such as OH is whole unless a note says otherwise. A layer's band edges are calculated apart, in the same functional on a k-mesh, and lined up by the potential at its inner atoms. They are the bulk material's, and lack a thin layer's confinement, though a monolayer's are those of the lone sheet. A crystal's have r²SCAN's shift from spin–orbit coupling, which nothing else has, and a glass's lie in the tails of its bands. Against 10 measured activation energies of H₂'s reaction with dangling bonds and of the H's loss, with zero-point terms, HSE06 was 0.35 eV off on average (16% of their size). That missed our marks, but beat predicting no change between like cases. The others' mean misses were: HISS 0.36 eV (17%), r²SCAN 0.39 eV (18%). At the Si and Ge of a channel, its barriers counted from H₂ in the gas were on average 0.33 eV too low (21%), and its energies to free an H atom 0.48 eV too high (18%). Some of the measured barriers count from H₂ dissolved in the oxide, which could move that first error by 0.1 eV (6%) either way. Those are all in Si, SiGe, SiC or SiO₂, and no other material's, passivant's or step's energy was checked. r²SCAN's anharmonic X–H stretches were on average 2.6% from 12 measured ones, some of them on free surfaces. That failed our check, as it did no better between like cases than predicting no change. Against 10 measured levels of dangling bonds at Si and SiC under SiO₂, HSE06 was 0.58 eV off on average (28% of the gap). That failed our check, as it did no better between like cases than predicting no change. On Si its +1/0 levels were on average 0.31 eV too low (28%), and its 0/−1 levels 0.13 eV too high (12%). On SiC those of a C adatom over a second-layer C, which may not be the measured centre, were 2.01 eV too high (62%). Against 46 measured levels of main-group defects in bulk crystals, placed in the middle of such stacks' channels, HSE06 gave a value for 43, and was 0.13 eV off on average (7% of the gap). That missed our marks, but beat predicting no change between like cases. Against 24 measured levels of transition metals placed likewise, HSE06 was 0.18 eV off on average (13% of the gap). That passed our check. Against 9 measured levels in insulators, which are less surely assigned, HSE06 gave a value for 7, and was 0.54 eV off on average (8% of the insulator's calculated gap), mostly too low. That missed our marks, but beat predicting no change between like cases. Against 36 measured valence offsets at insulators, HSE06 was 0.73 eV off on average (36% of their size), mostly too low. That missed our marks, but beat predicting no change between like cases. HSE06's isotropic hyperfine couplings were a median of 22% from 9 measured ones. That missed our marks, but beat predicting no change between like cases."], "members": [{"member": "2 F", "note": "With the passivant: In HSE06 these atoms have left their sites in the clean stack, by up to 2.4 Å: in charge +4, +3, +2 and +1, O47; in charge 0, O64. The energies and levels of such a charge include that rearrangement. With the passivant: In HSE06's charge +3 and +2 the stack's own anions have bonded to each other (O47–O59), which takes two holes. A level that makes such a bond may be the stack's own, and the search reaches it beside only some defects.", "HSE06": 1.28, "HISS": 1.71, "TASK": 0.21, "r²SCAN": 0.47}, {"member": "2 H", "note": "In HSE06's charge +4 the passivant has left the vacancy's neighbours, and bonds only to O56 and O166. That charge's energies and levels are those of the open vacancy with the passivant beside it. In HSE06's charge +3 the passivant has left the vacancy's neighbours, and bonds only to O56 and O166. That charge's energies and levels are those of the open vacancy with the passivant beside it. With the passivant: In HSE06 these atoms have left their sites in the clean stack, by up to 1.6 Å: in charge +4, +3 and +2, O51 and O56. The energies and levels of such a charge include that rearrangement. With the passivant: In charge +3 and +1 the atoms ended in different forms in HSE06 and r²SCAN, so part of their difference is one of structure.", "HSE06": 3.09, "HISS": 3.58, "TASK": 2.43, "r²SCAN": 2.34}], "agreement": {"margin": 0.05, "HISS against HSE06": {"on_each_member's_sign": {"agree": 2, "disagree": 0}, "on_each_pair's_order": {"agree": 1, "disagree": 0}, "mean_difference": 0.46, "mean_absolute_difference_as_percent_of_the_mean_size": 21.1, "mean_absolute_difference_in_changes_between_members_as_percent_of_their_mean_size": 3.3}, "TASK against HSE06": {"on_each_member's_sign": {"agree": 2, "disagree": 0}, "on_each_pair's_order": {"agree": 1, "disagree": 0}, "mean_difference": -0.865, "mean_absolute_difference_as_percent_of_the_mean_size": 39.6, "mean_absolute_difference_in_changes_between_members_as_percent_of_their_mean_size": 22.7}, "r²SCAN against HSE06": {"on_each_member's_sign": {"agree": 2, "disagree": 0}, "on_each_pair's_order": {"agree": 1, "disagree": 0}, "mean_difference": -0.78, "mean_absolute_difference_as_percent_of_the_mean_size": 35.7, "mean_absolute_difference_in_changes_between_members_as_percent_of_their_mean_size": 3.3}}}, {"quantity": "the level +1/0 with the passivant, in eV over the valence edge of amorphous La₂O₃", "methods_and_checks": ["Plane-wave PAW DFT, with waves that fade out about a cutoff of 510 eV and end at 561, the one k-point (¼, ¼, ¼) and 0.01 eV of Gaussian smearing. The meta-GGA r²SCAN and the screened hybrid HSE06 each relaxed all the atoms, at a fixed lattice. The learned potential PET-MAD proposed the forms. Each defect is in its lowest held charge, and a group such as OH is whole unless a note says otherwise. A layer's band edges are calculated apart, in the same functional on a k-mesh, and lined up by the potential at its inner atoms. They are the bulk material's, and lack a thin layer's confinement, though a monolayer's are those of the lone sheet. A crystal's have r²SCAN's shift from spin–orbit coupling, which nothing else has, and a glass's lie in the tails of its bands. Against 10 measured activation energies of H₂'s reaction with dangling bonds and of the H's loss, with zero-point terms, HSE06 was 0.35 eV off on average (16% of their size). That missed our marks, but beat predicting no change between like cases. The others' mean misses were: HISS 0.36 eV (17%), r²SCAN 0.39 eV (18%). At the Si and Ge of a channel, its barriers counted from H₂ in the gas were on average 0.33 eV too low (21%), and its energies to free an H atom 0.48 eV too high (18%). Some of the measured barriers count from H₂ dissolved in the oxide, which could move that first error by 0.1 eV (6%) either way. Those are all in Si, SiGe, SiC or SiO₂, and no other material's, passivant's or step's energy was checked. r²SCAN's anharmonic X–H stretches were on average 2.6% from 12 measured ones, some of them on free surfaces. That failed our check, as it did no better between like cases than predicting no change. Against 10 measured levels of dangling bonds at Si and SiC under SiO₂, HSE06 was 0.58 eV off on average (28% of the gap). That failed our check, as it did no better between like cases than predicting no change. On Si its +1/0 levels were on average 0.31 eV too low (28%), and its 0/−1 levels 0.13 eV too high (12%). On SiC those of a C adatom over a second-layer C, which may not be the measured centre, were 2.01 eV too high (62%). Against 46 measured levels of main-group defects in bulk crystals, placed in the middle of such stacks' channels, HSE06 gave a value for 43, and was 0.13 eV off on average (7% of the gap). That missed our marks, but beat predicting no change between like cases. Against 24 measured levels of transition metals placed likewise, HSE06 was 0.18 eV off on average (13% of the gap). That passed our check. Against 9 measured levels in insulators, which are less surely assigned, HSE06 gave a value for 7, and was 0.54 eV off on average (8% of the insulator's calculated gap), mostly too low. That missed our marks, but beat predicting no change between like cases. Against 36 measured valence offsets at insulators, HSE06 was 0.73 eV off on average (36% of their size), mostly too low. That missed our marks, but beat predicting no change between like cases. HSE06's isotropic hyperfine couplings were a median of 22% from 9 measured ones. That missed our marks, but beat predicting no change between like cases."], "members": [{"member": "2 F", "note": "In HSE06 these two charges are never the lowest together. With the passivant: In HSE06 these atoms have left their sites in the clean stack, by up to 2.4 Å: in charge +4, +3, +2 and +1, O47; in charge 0, O64. The energies and levels of such a charge include that rearrangement. With the passivant: In HSE06's charge +3 and +2 the stack's own anions have bonded to each other (O47–O59), which takes two holes. A level that makes such a bond may be the stack's own, and the search reaches it beside only some defects.", "HSE06": 0.36, "HISS": 0.75, "TASK": -0.67, "r²SCAN": -0.26}, {"member": "2 H", "note": "In HSE06 these two charges are never the lowest together. In HSE06's charge +4 the passivant has left the vacancy's neighbours, and bonds only to O56 and O166. That charge's energies and levels are those of the open vacancy with the passivant beside it. In HSE06's charge +3 the passivant has left the vacancy's neighbours, and bonds only to O56 and O166. That charge's energies and levels are those of the open vacancy with the passivant beside it. With the passivant: In HSE06 these atoms have left their sites in the clean stack, by up to 1.6 Å: in charge +4, +3 and +2, O51 and O56. The energies and levels of such a charge include that rearrangement. With the passivant: In charge +3 and +1 the atoms ended in different forms in HSE06 and r²SCAN, so part of their difference is one of structure.", "HSE06": 1.98, "HISS": 2.45, "TASK": 0.72, "r²SCAN": 1.03}, {"member": "H", "note": "In HSE06 these two charges are never the lowest together. In HSE06's charge +3 the passivant has left the vacancy's neighbours, and bonds only to O64. The vacancy has itself moved or spread, so that charge's energies and levels include a rearrangement. In HSE06's charge +2 the passivant has left the vacancy's neighbours, and bonds only to O81. The vacancy has itself moved or spread, so that charge's energies and levels include a rearrangement. This site's other passivants may count from the higher form, so their energies needn't compare with these. Bare: In HSE06's charge +2 the form given has rebonded, so that the defect left the site at which it was made, or spread into the glass. A level to a charge that stayed includes that rearrangement, which needn't be undone when the carrier returns. With the passivant: In HSE06 these atoms have left their sites in the clean stack, by up to 2.6 Å: in charge +3, O43, O64, O69 and O81; in charge +2, O43, O64 and O69. The energies and levels of such a charge include that rearrangement. With the passivant: In charge +2 and 0 the atoms ended in different forms in HSE06 and r²SCAN, so part of their difference is one of structure. With the passivant: In HSE06's charge +3 and +2 the stack has rebonded well beyond the defect, and an atom over 5 Å away has moved by over 1 Å. Its energy and levels include that rearrangement.", "HSE06": 4.34, "HISS": 4.92, "TASK": 3.83, "r²SCAN": 3.61}, {"member": "N", "note": "In HSE06 these two charges are never the lowest together. With the passivant: In HSE06 these atoms have left their sites in the clean stack, by up to 3.0 Å: in charge +5, O69, O81 and O204; in charge +4, O69 and O204; in charge +3, O69; in charge +2 and +1, O81. The energies and levels of such a charge include that rearrangement. With the passivant: In charge +4 the atoms ended in different forms in HSE06 and r²SCAN, so part of their difference is one of structure. With the passivant: In HSE06's charge +5, +4 and +3 the stack has rebonded well beyond the defect, and an atom over 5 Å away has moved by over 1 Å. Its energy and levels include that rearrangement. ", "HSE06": 2.18, "TASK": 1.17, "r²SCAN": 1.3}]}, {"quantity": "the level 0/−1 with the passivant, in eV over the valence edge of amorphous La₂O₃", "methods_and_checks": ["Plane-wave PAW DFT, with waves that fade out about a cutoff of 510 eV and end at 561, the one k-point (¼, ¼, ¼) and 0.01 eV of Gaussian smearing. The meta-GGA r²SCAN and the screened hybrid HSE06 each relaxed all the atoms, at a fixed lattice. The learned potential PET-MAD proposed the forms. Each defect is in its lowest held charge, and a group such as OH is whole unless a note says otherwise. A layer's band edges are calculated apart, in the same functional on a k-mesh, and lined up by the potential at its inner atoms. They are the bulk material's, and lack a thin layer's confinement, though a monolayer's are those of the lone sheet. A crystal's have r²SCAN's shift from spin–orbit coupling, which nothing else has, and a glass's lie in the tails of its bands. Against 10 measured activation energies of H₂'s reaction with dangling bonds and of the H's loss, with zero-point terms, HSE06 was 0.35 eV off on average (16% of their size). That missed our marks, but beat predicting no change between like cases. The others' mean misses were: HISS 0.36 eV (17%), r²SCAN 0.39 eV (18%). At the Si and Ge of a channel, its barriers counted from H₂ in the gas were on average 0.33 eV too low (21%), and its energies to free an H atom 0.48 eV too high (18%). Some of the measured barriers count from H₂ dissolved in the oxide, which could move that first error by 0.1 eV (6%) either way. Those are all in Si, SiGe, SiC or SiO₂, and no other material's, passivant's or step's energy was checked. r²SCAN's anharmonic X–H stretches were on average 2.6% from 12 measured ones, some of them on free surfaces. That failed our check, as it did no better between like cases than predicting no change. Against 10 measured levels of dangling bonds at Si and SiC under SiO₂, HSE06 was 0.58 eV off on average (28% of the gap). That failed our check, as it did no better between like cases than predicting no change. On Si its +1/0 levels were on average 0.31 eV too low (28%), and its 0/−1 levels 0.13 eV too high (12%). On SiC those of a C adatom over a second-layer C, which may not be the measured centre, were 2.01 eV too high (62%). Against 46 measured levels of main-group defects in bulk crystals, placed in the middle of such stacks' channels, HSE06 gave a value for 43, and was 0.13 eV off on average (7% of the gap). That missed our marks, but beat predicting no change between like cases. Against 24 measured levels of transition metals placed likewise, HSE06 was 0.18 eV off on average (13% of the gap). That passed our check. Against 9 measured levels in insulators, which are less surely assigned, HSE06 gave a value for 7, and was 0.54 eV off on average (8% of the insulator's calculated gap), mostly too low. That missed our marks, but beat predicting no change between like cases. Against 36 measured valence offsets at insulators, HSE06 was 0.73 eV off on average (36% of their size), mostly too low. That missed our marks, but beat predicting no change between like cases. HSE06's isotropic hyperfine couplings were a median of 22% from 9 measured ones. That missed our marks, but beat predicting no change between like cases."], "members": [{"member": "2 H", "note": "In HSE06 these two charges are never the lowest together. In HSE06's charge +4 the passivant has left the vacancy's neighbours, and bonds only to O56 and O166. That charge's energies and levels are those of the open vacancy with the passivant beside it. In HSE06's charge +3 the passivant has left the vacancy's neighbours, and bonds only to O56 and O166. That charge's energies and levels are those of the open vacancy with the passivant beside it. With the passivant: In HSE06 these atoms have left their sites in the clean stack, by up to 1.6 Å: in charge +4, +3 and +2, O51 and O56. The energies and levels of such a charge include that rearrangement. With the passivant: In charge +3 and +1 the atoms ended in different forms in HSE06 and r²SCAN, so part of their difference is one of structure.", "HSE06": 4.43, "HISS": 5.04, "TASK": 3.74, "r²SCAN": 3.67}, {"member": "H", "note": "In HSE06 these two charges are never the lowest together. In HSE06's charge +3 the passivant has left the vacancy's neighbours, and bonds only to O64. The vacancy has itself moved or spread, so that charge's energies and levels include a rearrangement. In HSE06's charge +2 the passivant has left the vacancy's neighbours, and bonds only to O81. The vacancy has itself moved or spread, so that charge's energies and levels include a rearrangement. This site's other passivants may count from the higher form, so their energies needn't compare with these. Bare: In HSE06's charge +2 the form given has rebonded, so that the defect left the site at which it was made, or spread into the glass. A level to a charge that stayed includes that rearrangement, which needn't be undone when the carrier returns. With the passivant: In HSE06 these atoms have left their sites in the clean stack, by up to 2.6 Å: in charge +3, O43, O64, O69 and O81; in charge +2, O43, O64 and O69. The energies and levels of such a charge include that rearrangement. With the passivant: In charge +2 and 0 the atoms ended in different forms in HSE06 and r²SCAN, so part of their difference is one of structure. With the passivant: In HSE06's charge +3 and +2 the stack has rebonded well beyond the defect, and an atom over 5 Å away has moved by over 1 Å. Its energy and levels include that rearrangement.", "HSE06": 4.15, "HISS": 4.76, "TASK": 3.54, "r²SCAN": 3.45}, {"member": "N", "note": "In HSE06 these two charges are never the lowest together. With the passivant: In HSE06 these atoms have left their sites in the clean stack, by up to 3.0 Å: in charge +5, O69, O81 and O204; in charge +4, O69 and O204; in charge +3, O69; in charge +2 and +1, O81. The energies and levels of such a charge include that rearrangement. With the passivant: In charge +4 the atoms ended in different forms in HSE06 and r²SCAN, so part of their difference is one of structure. With the passivant: In HSE06's charge +5, +4 and +3 the stack has rebonded well beyond the defect, and an atom over 5 Å away has moved by over 1 Å. Its energy and levels include that rearrangement. ", "HSE06": 1.42, "HISS": 2.08, "TASK": 0.2, "r²SCAN": 0.74}], "agreement": {"margin": 0.05, "HISS against HSE06": {"on_each_member's_sign": {"agree": 3, "disagree": 0}, "on_each_pair's_order": {"agree": 3, "disagree": 0}, "mean_difference": 0.627, "mean_absolute_difference_as_percent_of_the_mean_size": 18.8, "mean_absolute_difference_in_changes_between_members_as_percent_of_their_mean_size": 1.7}, "TASK against HSE06": {"on_each_member's_sign": {"agree": 3, "disagree": 0}, "on_each_pair's_order": {"agree": 3, "disagree": 0}, "mean_difference": -0.84, "mean_absolute_difference_as_percent_of_the_mean_size": 25.2, "mean_absolute_difference_in_changes_between_members_as_percent_of_their_mean_size": 20.3}, "r²SCAN against HSE06": {"on_each_member's_sign": {"agree": 3, "disagree": 0}, "on_each_pair's_order": {"agree": 3, "disagree": 0}, "mean_difference": -0.713, "mean_absolute_difference_as_percent_of_the_mean_size": 21.4, "mean_absolute_difference_in_changes_between_members_as_percent_of_their_mean_size": 2.7}}}, {"quantity": "the level +3/+1 with the passivant, in eV over the valence edge of amorphous La₂O₃", "methods_and_checks": ["Plane-wave PAW DFT, with waves that fade out about a cutoff of 510 eV and end at 561, the one k-point (¼, ¼, ¼) and 0.01 eV of Gaussian smearing. The meta-GGA r²SCAN and the screened hybrid HSE06 each relaxed all the atoms, at a fixed lattice. The learned potential PET-MAD proposed the forms. Each defect is in its lowest held charge, and a group such as OH is whole unless a note says otherwise. A layer's band edges are calculated apart, in the same functional on a k-mesh, and lined up by the potential at its inner atoms. They are the bulk material's, and lack a thin layer's confinement, though a monolayer's are those of the lone sheet. A crystal's have r²SCAN's shift from spin–orbit coupling, which nothing else has, and a glass's lie in the tails of its bands. Against 10 measured activation energies of H₂'s reaction with dangling bonds and of the H's loss, with zero-point terms, HSE06 was 0.35 eV off on average (16% of their size). That missed our marks, but beat predicting no change between like cases. The others' mean misses were: HISS 0.36 eV (17%), r²SCAN 0.39 eV (18%). At the Si and Ge of a channel, its barriers counted from H₂ in the gas were on average 0.33 eV too low (21%), and its energies to free an H atom 0.48 eV too high (18%). Some of the measured barriers count from H₂ dissolved in the oxide, which could move that first error by 0.1 eV (6%) either way. Those are all in Si, SiGe, SiC or SiO₂, and no other material's, passivant's or step's energy was checked. r²SCAN's anharmonic X–H stretches were on average 2.6% from 12 measured ones, some of them on free surfaces. That failed our check, as it did no better between like cases than predicting no change. Against 10 measured levels of dangling bonds at Si and SiC under SiO₂, HSE06 was 0.58 eV off on average (28% of the gap). That failed our check, as it did no better between like cases than predicting no change. On Si its +1/0 levels were on average 0.31 eV too low (28%), and its 0/−1 levels 0.13 eV too high (12%). On SiC those of a C adatom over a second-layer C, which may not be the measured centre, were 2.01 eV too high (62%). Against 46 measured levels of main-group defects in bulk crystals, placed in the middle of such stacks' channels, HSE06 gave a value for 43, and was 0.13 eV off on average (7% of the gap). That missed our marks, but beat predicting no change between like cases. Against 24 measured levels of transition metals placed likewise, HSE06 was 0.18 eV off on average (13% of the gap). That passed our check. Against 9 measured levels in insulators, which are less surely assigned, HSE06 gave a value for 7, and was 0.54 eV off on average (8% of the insulator's calculated gap), mostly too low. That missed our marks, but beat predicting no change between like cases. Against 36 measured valence offsets at insulators, HSE06 was 0.73 eV off on average (36% of their size), mostly too low. That missed our marks, but beat predicting no change between like cases. HSE06's isotropic hyperfine couplings were a median of 22% from 9 measured ones. That missed our marks, but beat predicting no change between like cases."], "members": [{"member": "H", "note": "In HSE06's charge +3 the passivant has left the vacancy's neighbours, and bonds only to O64. The vacancy has itself moved or spread, so that charge's energies and levels include a rearrangement. In HSE06's charge +2 the passivant has left the vacancy's neighbours, and bonds only to O81. The vacancy has itself moved or spread, so that charge's energies and levels include a rearrangement. This site's other passivants may count from the higher form, so their energies needn't compare with these. Bare: In HSE06's charge +2 the form given has rebonded, so that the defect left the site at which it was made, or spread into the glass. A level to a charge that stayed includes that rearrangement, which needn't be undone when the carrier returns. With the passivant: In HSE06 these atoms have left their sites in the clean stack, by up to 2.6 Å: in charge +3, O43, O64, O69 and O81; in charge +2, O43, O64 and O69. The energies and levels of such a charge include that rearrangement. With the passivant: In charge +2 and 0 the atoms ended in different forms in HSE06 and r²SCAN, so part of their difference is one of structure. With the passivant: In HSE06's charge +3 and +2 the stack has rebonded well beyond the defect, and an atom over 5 Å away has moved by over 1 Å. Its energy and levels include that rearrangement.", "HSE06": 2.74, "HISS": 3.25, "TASK": 1.68, "r²SCAN": 1.98}, {"member": "N", "note": "With the passivant: In HSE06 these atoms have left their sites in the clean stack, by up to 3.0 Å: in charge +5, O69, O81 and O204; in charge +4, O69 and O204; in charge +3, O69; in charge +2 and +1, O81. The energies and levels of such a charge include that rearrangement. With the passivant: In charge +4 the atoms ended in different forms in HSE06 and r²SCAN, so part of their difference is one of structure. With the passivant: In HSE06's charge +5, +4 and +3 the stack has rebonded well beyond the defect, and an atom over 5 Å away has moved by over 1 Å. Its energy and levels include that rearrangement. ", "HSE06": 1.79, "HISS": 2.29, "TASK": 0.75, "r²SCAN": 1.04}], "agreement": {"margin": 0.05, "HISS against HSE06": {"on_each_member's_sign": {"agree": 2, "disagree": 0}, "on_each_pair's_order": {"agree": 1, "disagree": 0}, "mean_difference": 0.505, "mean_absolute_difference_as_percent_of_the_mean_size": 22.3, "mean_absolute_difference_in_changes_between_members_as_percent_of_their_mean_size": 1.1}, "TASK against HSE06": {"on_each_member's_sign": {"agree": 2, "disagree": 0}, "on_each_pair's_order": {"agree": 1, "disagree": 0}, "mean_difference": -1.05, "mean_absolute_difference_as_percent_of_the_mean_size": 46.4, "mean_absolute_difference_in_changes_between_members_as_percent_of_their_mean_size": 2.1}, "r²SCAN against HSE06": {"on_each_member's_sign": {"agree": 2, "disagree": 0}, "on_each_pair's_order": {"agree": 1, "disagree": 0}, "mean_difference": -0.755, "mean_absolute_difference_as_percent_of_the_mean_size": 33.3, "mean_absolute_difference_in_changes_between_members_as_percent_of_their_mean_size": 1.1}}}, {"quantity": "the level +1/−1 with the passivant, in eV over the valence edge of amorphous La₂O₃", "methods_and_checks": ["Plane-wave PAW DFT, with waves that fade out about a cutoff of 510 eV and end at 561, the one k-point (¼, ¼, ¼) and 0.01 eV of Gaussian smearing. The meta-GGA r²SCAN and the screened hybrid HSE06 each relaxed all the atoms, at a fixed lattice. The learned potential PET-MAD proposed the forms. Each defect is in its lowest held charge, and a group such as OH is whole unless a note says otherwise. A layer's band edges are calculated apart, in the same functional on a k-mesh, and lined up by the potential at its inner atoms. They are the bulk material's, and lack a thin layer's confinement, though a monolayer's are those of the lone sheet. A crystal's have r²SCAN's shift from spin–orbit coupling, which nothing else has, and a glass's lie in the tails of its bands. Against 10 measured activation energies of H₂'s reaction with dangling bonds and of the H's loss, with zero-point terms, HSE06 was 0.35 eV off on average (16% of their size). That missed our marks, but beat predicting no change between like cases. The others' mean misses were: HISS 0.36 eV (17%), r²SCAN 0.39 eV (18%). At the Si and Ge of a channel, its barriers counted from H₂ in the gas were on average 0.33 eV too low (21%), and its energies to free an H atom 0.48 eV too high (18%). Some of the measured barriers count from H₂ dissolved in the oxide, which could move that first error by 0.1 eV (6%) either way. Those are all in Si, SiGe, SiC or SiO₂, and no other material's, passivant's or step's energy was checked. r²SCAN's anharmonic X–H stretches were on average 2.6% from 12 measured ones, some of them on free surfaces. That failed our check, as it did no better between like cases than predicting no change. Against 10 measured levels of dangling bonds at Si and SiC under SiO₂, HSE06 was 0.58 eV off on average (28% of the gap). That failed our check, as it did no better between like cases than predicting no change. On Si its +1/0 levels were on average 0.31 eV too low (28%), and its 0/−1 levels 0.13 eV too high (12%). On SiC those of a C adatom over a second-layer C, which may not be the measured centre, were 2.01 eV too high (62%). Against 46 measured levels of main-group defects in bulk crystals, placed in the middle of such stacks' channels, HSE06 gave a value for 43, and was 0.13 eV off on average (7% of the gap). That missed our marks, but beat predicting no change between like cases. Against 24 measured levels of transition metals placed likewise, HSE06 was 0.18 eV off on average (13% of the gap). That passed our check. Against 9 measured levels in insulators, which are less surely assigned, HSE06 gave a value for 7, and was 0.54 eV off on average (8% of the insulator's calculated gap), mostly too low. That missed our marks, but beat predicting no change between like cases. Against 36 measured valence offsets at insulators, HSE06 was 0.73 eV off on average (36% of their size), mostly too low. That missed our marks, but beat predicting no change between like cases. HSE06's isotropic hyperfine couplings were a median of 22% from 9 measured ones. That missed our marks, but beat predicting no change between like cases."], "members": [{"member": "H", "note": "In HSE06's charge +3 the passivant has left the vacancy's neighbours, and bonds only to O64. The vacancy has itself moved or spread, so that charge's energies and levels include a rearrangement. In HSE06's charge +2 the passivant has left the vacancy's neighbours, and bonds only to O81. The vacancy has itself moved or spread, so that charge's energies and levels include a rearrangement. This site's other passivants may count from the higher form, so their energies needn't compare with these. Bare: In HSE06's charge +2 the form given has rebonded, so that the defect left the site at which it was made, or spread into the glass. A level to a charge that stayed includes that rearrangement, which needn't be undone when the carrier returns. With the passivant: In HSE06 these atoms have left their sites in the clean stack, by up to 2.6 Å: in charge +3, O43, O64, O69 and O81; in charge +2, O43, O64 and O69. The energies and levels of such a charge include that rearrangement. With the passivant: In charge +2 and 0 the atoms ended in different forms in HSE06 and r²SCAN, so part of their difference is one of structure. With the passivant: In HSE06's charge +3 and +2 the stack has rebonded well beyond the defect, and an atom over 5 Å away has moved by over 1 Å. Its energy and levels include that rearrangement.", "HSE06": 4.24, "HISS": 4.84, "TASK": 3.69, "r²SCAN": 3.53}, {"member": "N", "note": "With the passivant: In HSE06 these atoms have left their sites in the clean stack, by up to 3.0 Å: in charge +5, O69, O81 and O204; in charge +4, O69 and O204; in charge +3, O69; in charge +2 and +1, O81. The energies and levels of such a charge include that rearrangement. With the passivant: In charge +4 the atoms ended in different forms in HSE06 and r²SCAN, so part of their difference is one of structure. With the passivant: In HSE06's charge +5, +4 and +3 the stack has rebonded well beyond the defect, and an atom over 5 Å away has moved by over 1 Å. Its energy and levels include that rearrangement. ", "HSE06": 1.8, "HISS": 2.32, "TASK": 0.68, "r²SCAN": 1.02}], "agreement": {"margin": 0.05, "HISS against HSE06": {"on_each_member's_sign": {"agree": 2, "disagree": 0}, "on_each_pair's_order": {"agree": 1, "disagree": 0}, "mean_difference": 0.56, "mean_absolute_difference_as_percent_of_the_mean_size": 18.5, "mean_absolute_difference_in_changes_between_members_as_percent_of_their_mean_size": 3.3}, "TASK against HSE06": {"on_each_member's_sign": {"agree": 2, "disagree": 0}, "on_each_pair's_order": {"agree": 1, "disagree": 0}, "mean_difference": -0.835, "mean_absolute_difference_as_percent_of_the_mean_size": 27.6, "mean_absolute_difference_in_changes_between_members_as_percent_of_their_mean_size": 23.4}, "r²SCAN against HSE06": {"on_each_member's_sign": {"agree": 2, "disagree": 0}, "on_each_pair's_order": {"agree": 1, "disagree": 0}, "mean_difference": -0.745, "mean_absolute_difference_as_percent_of_the_mean_size": 24.7, "mean_absolute_difference_in_changes_between_members_as_percent_of_their_mean_size": 2.9}}}]}